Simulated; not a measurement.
{"formula": "CsTmZnSe3", "space_group": "Cmcm", "property": "point defect", "of": {"defect": "Tm on Zn's site"}, "method": {"name": "DD-RSH-CAM supercell at one k-point, with the atoms held where r²SCAN+rVV10 left them after a search in PBEsol, and corrected for its size, with the 4f electrons of Tm held in the core, as many as Tm³⁺ has", "program": "VASP 6.6.1, with our DFT code for the band gap and the permittivities, and pydefect 0.10.1 for the correction", "known_error": "This sort of defect wasn't checked systematically, but donors' levels deeper than 0.1 eV were 0.4 eV from measured ones on average, and anion vacancies' 0.2 eV; any level at which the 4f shell of Tm gains or loses an electron is missing, and so is any charge that needs one."}, "notes": ["Charges from +1 to −1 were calculated, in a supercell of 48 atoms whose images lie 10.0 Å apart. There, at one mean-value k-point, away from Γ, VASP relaxed ten defect structures with PBEsol, and then, with r²SCAN+rVV10, the best at each charge that the defect held. A relaxation stops, often at its first step in the second functional, once it is predicted to gain under 4 meV more in the first or 8 meV in the second, and that gain is counted. One that runs out of steps may have up to 50 meV left. The size correction (after Kumagai and Oba) uses a static permittivity of 6.7 to 12.2 by axis.", "Only the nearest neighbours are listed, so longer bonds may be left out.", "The remaining notes are on the crystal's structure and ground state.", "Tm is calculated as trivalent, with its 4f electrons held in the core, so their moment and levels are left out. Its PAW file is pslibrary's, regenerated with an added f projector that was set by agreement with VASP.", "Tm's empty 4f level may really lie below the conduction band, and narrow the gap.", "The gap in r²SCAN+rVV10 is usually too narrow, unless a real 4f level lies inside it."], "caution": "Some of these results are doubtful; see the notes after them.", "structure": {"cell": {"a": 4.08, "b": 15.806, "c": 10.761}, "sites": [["Cs", "4c", 0, 0.2583, 0.25], ["Tm", "4a", 0, 0, 0], ["Zn", "4c", 0, 0.5407, 0.25], ["Se", "4c", 0, 0.946, 0.25], ["Se", "8f", 0, 0.3822, 0.5556]], "relaxed_in": "r²SCAN+rVV10", "starting_structure": "a measured one from the Crystallography Open Database"}, "values": {"host_band_gap_eV": 3.66, "stable_charges": [1, 0, -1], "further_charges_may_be_stable": true, "transition_levels": [{"charges": "+1/0", "above_valence_band_eV": 3.03, "below_conduction_band_eV": 0.63}, {"charges": "0/-1", "above_valence_band_eV": 3.61, "below_conduction_band_eV": 0.05}]}, "ground_state": {"method": "r²SCAN+rVV10", "program": "our DFT code", "energy_above_hull_meV_per_atom": 0, "magnetic_order_without_4f_moments": "none"}, "notes_on_the_results": {"notes": ["VASP then ran DD-RSH-CAM on four of the defect's structures and on the perfect cell, with the atoms held. Those are the states that were stable in r²SCAN or might become so, and the hybrid hasn't tested any other charge. The valence-band top is the perfect cell's highest level, moved by r²SCAN's step from its k-point to the true top, and the gap of 3.7 eV is DD-RSH-CAM's by our DFT code. The 4f electrons of Tm are held in the core, so any band edge, level or trapping that they would bring is left out. DD-RSH-CAM's share of exact exchange falls from 100% at short range to 20% at long range, which is the inverse of the crystal's electronic permittivity, and is half way between at 0.4 Å.", "As the Fermi level rises through the gap, the defect's charge goes from +1 to 0, then −1. (+1/0) lies 3.03 eV above the valence-band top and 0.63 eV below the conduction-band bottom. (0/−1) lies 3.61 eV above the valence-band top and 0.05 eV below the conduction-band bottom.", "Counting from the valence-band top, the study from r²SCAN+rVV10's energies, in HSE06's gap of 3.1 eV, has (+1/0) at 2.38 eV. That puts (+1/0) 0.68 eV below HSE06's conduction-band bottom. That study's energy at a charge of 0 isn't plain r²SCAN's, whose self-interaction tends to spread a carrier. The trapped electron's energy is taken from its orbital, as calculated in the same structure without that carrier. Not all of that study's levels are settled.", "At a charge of +1, it has 4 Se at 2.61 to 2.64 Å, where Zn had 4 Se at 2.42 to 2.53 Å. At a charge of 0, with one unpaired electron and 45% of the atoms' spin on one Tm, it has 4 Se at 2.66 to 2.69 Å, where Zn had 4 Se at 2.42 to 2.53 Å. At a charge of −1, it has 4 Se at 2.69 Å, where Zn had 4 Se at 2.42 to 2.53 Å.", "With self-interaction taken out, the study in r²SCAN traps an electron 0.68 eV from the conduction-band bottom, at a charge of 0. Methods can differ by half an eV or more on such a carrier, even on one structure.", "No starting structure put a second electron into the first one's distortion, so a state with two may lie lower than any here, which would deepen its level or add one.", "The level (0/−1) lies so near the conduction-band bottom that the charge −1 may not be stable."]}, "run_times": {"this_property": ["Our DFT code, r²SCAN DFPT permittivity and Born charges with their ground state (12 atoms, 81 k-points, 768-point k-mesh for the field's response in a reduced basis): 7.5 min on 16 vCPUs (AMD EPYC).", "Our DFT code, RPA@r²SCAN dielectric matrix at one q-point with its ground state (12 atoms, 3 k-points, 1,447 empty bands, 150 eV screening cutoff): 61 s on 16 vCPUs (Intel Xeon).", "Our DFT code, DD-RSH-CAM single point (12 atoms, 48 k-points): 2.6 min on 16 vCPUs (Intel Xeon).", "Our DFT code, DD-RSH-CAM's screened stand-in single point with band energies (12 atoms, 48 k-points, bands at 1 k-point): 3.5 min on 16 vCPUs (Intel Xeon).", "Our DFT code, r²SCAN single point, 2 runs (12 atoms): 14 s (48 k-points) and 20 s (120 k-points) on 4 vCPUs (Intel Xeon).", "Our DFT code, r²SCAN single point with band energies (12 atoms, 48 k-points, bands at 52 k-points): 13 s on 16 vCPUs (Intel Xeon).", "Our DFT code, r²SCAN single point with band energies, 2 runs (12 atoms): 13 s (48 k-points, bands at 8 k-points) and 27 s (81 k-points, bands at 4 k-points) on 4 vCPUs (Intel Xeon).", "Our DFT code, HSE06 single point with band energies (12 atoms, 48 k-points, bands at 1 k-point): 2.8 min on 16 vCPUs (Intel Xeon).", "Our DFT code, r²SCAN DFPT Γ-point phonons, permittivity and Born charges with their ground state (12 atoms, 81 k-points, 768-point k-mesh for the field's response in a reduced basis): 26 min on 16 vCPUs (Intel Xeon).", "pydefect, finite-size charge corrections, 17 runs: 2 to 4 s each on 4 vCPUs, summing to 50 s.", "Its runs, timed or not, include those on the perfect crystal, and the semilocal search for the defect's structures."]}}